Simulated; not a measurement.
{"formula": "Rh2VSn", "space_group": "I4/mmm", "property": "relaxed structure and ground state", "method": {"name": "RPBE", "program": "dft", "in_general": "The crystal is relaxed with density functional theory in a plane-wave PAW code, using RPBE, a GGA functional, with spin. DFT starts from a learned potential's guess (PET-MAD or PET-OMat) where that lies near the starting structure, and from the starting structure too where the guess goes far. A few collinear magnetic orders are tried wherever a moment survives, and the relaxation keeps the starting symmetry unless such an order lowers it. All this is at 0 K, for perfectly ordered crystals, without zero-point energy, spin–orbit coupling, a Hubbard U or long-range dispersion forces."}, "structure": {"cell": {"a": 4.12, "c": 7.42}, "sites": [["Rh", "4d", 0, 0.5, 0.25], ["V", "2a", 0, 0, 0], ["Sn", "2b", 0, 0, 0.5]], "relaxed_in": "RPBE", "starting_structure": "a measured one from the Crystallography Open Database", "before_relaxation": {"space_group": "I4/mmm", "cell": {"a": 4.062, "c": 7.291}, "sites": [["Rh", "4d", 0, 0.5, 0.25], ["V", "2a", 0, 0, 0], ["Sn", "2b", 0, 0, 0.5]]}}, "values": {"volume_Å3_per_atom": 15.75, "density_g_per_cm3": 9.9, "formation_energy_eV_per_atom": -0.397, "band_gap_eV": 0.0, "magnetic_order": "antiferromagnetic", "net_spin_moment_μB_per_formula_unit": 0.0, "largest_atomic_spin_moment_μB": 1.32}, "measured": ["Measured at an unlisted temperature: a = 4.062 Å and c = 7.291 Å (Suits, Solid State Communications 18, 423, 1976; COD 1522974). The relaxed volume is 4.7% larger."], "notes_on_the_results": {"notes": ["Relaxed Rh₂VSn: space group I4/mmm, 4 atoms in the primitive cell, 15.75 Å³ per atom, 9.90 g/cm³", "Neighbours: Rh has 4 V at 2.77 Å, 4 Sn at 2.77 Å and 4 Rh at 2.91 Å [cuboctahedron]. V has 8 Rh at 2.77 Å and 4 Sn at 2.91 Å [cuboctahedron]. Sn has 8 Rh at 2.77 Å and 4 V at 2.91 Å [cuboctahedron].", "Formation energy: −0.397 eV per atom, from fcc Rh (space group Fm-3m), bcc V (space group Im-3m) and grey Sn (space group Fd-3m).", "Magnetism: antiferromagnetic, with no net moment. Spins are parallel out to 4.12 Å, and opposed in half of the V–V pairs at 4.72 Å and in none at 5.83 Å. The spins form (001) layers 3.7 Å apart, two up and two down. The moments within atomic spheres, whose radii are about 0.4 of each atom's shortest bond and so grow with it, are V ±1.32 μB.", "This is the lowest state found from eight collinear starts. On the structure relaxed from parallel spins, rougher runs with fewer k-points give the states these energies in meV per V, by the share of V–V pairs that are opposed: this order (none at 4.12 Å, half at 4.71 Å and all at 7.41 Å), −8.1; none at 4.12 Å, all at 4.71 Å and none at 7.41 Å, −3.2; parallel, 0; half at 4.12 Å, half at 4.71 Å and all at 7.41 Å, +0.1; all at 4.12 Å, half at 4.71 Å and all at 7.41 Å, +11.7. With each relaxed and with the full k-points, this state lies 7.6 meV per V below parallel spins. The list leaves out further states, from +10.7 up.", "Band gap (RPBE): none, so it is a metal. The density of states at the Fermi level, averaged over about 0.1 eV, is 1.00 per eV per atom."]}, "run_times": {"this_calculation": ["RPBE single point, 11 runs: from 4 s (4 atoms, 600 k-points, light settings) to 14 s (16 atoms, 144 k-points, spin-polarised, light settings) on 4 vCPUs, summing to 89 s.", "RPBE single point, 3 runs (spin-polarised): from 16 s (8 atoms, 1,728 k-points) to 51 s (16 atoms, 256 k-points, light settings) on 16 vCPUs (Intel Xeon), summing to 1.9 min.", "RPBE relaxation (4 atoms, 600 k-points, spin-polarised, 5 steps): 17 s on 4 vCPUs (AMD EPYC).", "RPBE relaxation, 3 runs (spin-polarised): from 10 s (4 atoms, 3,456 k-points, 5 steps) to 30 s (8 atoms, 1,728 k-points, 4 steps) on 16 vCPUs, summing to 63 s.", "RPBE single point with band energies (16 atoms, 864 k-points, bands at 103 k-points, spin-polarised): 22 s on 16 vCPUs (AMD EPYC).", "Together these used 61 vCPU-minutes."]}}